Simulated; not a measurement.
{"formula": "C", "space_group": "R-3m", "property": "Seebeck coefficient against doping and temperature", "of": {"carriers": "electrons"}, "method": {"name": "Boltzmann equation at a constant relaxation time, on r²SCAN's bands with spin–orbit coupling and without rVV10", "program": "The DFT code and BoltzTraP2 26.3.1", "known_error": "In our tests on six undoped semimetals at 300 K, it had the wrong sign in four, and missed the measured coefficients by 9 to 177 μV/K. In our tests on 18 doped crystals with gaps under 1 eV in r²SCAN, it missed 76 measured coefficients by 24 μV/K in the median, and nine in ten by under 100."}, "notes": ["BoltzTraP2 interpolated the bands from 463 k-points that symmetry leaves distinct, and misses further points near the edges by about 15 meV.", "The undoped values hang on the gap, and the coefficient above all on the assumption that electrons and holes have the same relaxation time.", "Each mass is that of one parabolic band with as many electrons and the same conductivity or Seebeck coefficient. Those are of the electrons alone, and count the undoped crystal's own among them.", "While one sign of carrier conducts, the coefficient depends on how the relaxation time changes with energy, and not on its length. The second set of values has scattering in proportion to the density of states, which in doped crystals missed measurements by more, nearly always falling short, and sometimes had the wrong sign.", "Doping only moves the Fermi level in the static crystal's bands, which is crude at 10²¹ per cm³. Phonon drag and polarons are left out, and whether the crystal can be so doped or so heated isn't calculated."], "caution": "Some of these results are doubtful; see the notes after them.", "structure": {"cell": {"a": 2.455, "c": 10.049}, "sites": [["C", "6c", 0, 0, 0.1667]], "relaxed_in": "r²SCAN+rVV10", "starting_structure": "a measured one from the Crystallography Open Database"}, "values": {"seebeck_coefficient_microvolt_per_K": null}, "ground_state": {"method": "r²SCAN+rVV10", "program": "dft", "energy_above_hull_meV_per_atom": 0, "magnetic_order": "none"}, "notes_on_the_results": {"notes": ["The interpolation misses further points near the edges by about 15 meV, which is more than our check allows. So the figures are only a guide, and aren't counted as this crystal's values.", "The undoped crystal's own electrons and holes change the coefficient by 10 μV/K or more up to 10¹⁹ per cm³ at 300 K, up to 10¹⁹ at 600 K and up to 10²⁰ at 900 K, and the second set's often at heavier doping and lower temperature too. Those values hang on the gap, and on giving electrons and holes the same relaxation time. r²SCAN usually makes a gap too narrow.", "The bands have a gap of 0.07 eV, against a gap or overlap of under 0.05 eV without spin–orbit coupling. A narrow gap or an overlap can change much with the method, and these results with it.", "Within 0.3 eV of their bottom, the conduction bands have minima at a point near k = (0.34, 0.31, 0.49) (6 valleys) and at a point near k = (0.33, 0.31, 0.17) (12 valleys, 0.01 eV higher). Here k is in the reciprocal axes of the conventional cell. Valleys with a barrier of under 15 meV between them count as one.", "If the real crystal has a gap, even HSE06 may leave it too narrow or closed, since the structure was relaxed without one, which can move the bonds that set it.", "A null Seebeck coefficient at one doping is where the Fermi level would lie over 0.5 eV beyond the gap, which wasn't calculated.", "The values without an axis are for grains of all orientations side by side. It can conduct under 5% as well along c as it does at best, so the coefficient there is of little use, and a few carriers of the other sign can set it.", "The highest power factor is sought among the dopings of 10¹⁷ to 10²¹ per cm³ that give the coefficient the carriers' own sign, and leave the Fermi level within 0.5 eV of the gap. At 900 K its coefficient is under 100 μV/K in size, so the carriers' own conduction of heat would leave a poor thermoelectric.", "The remaining notes are on the crystal's structure and ground state.", "The ground state's bands, in r²SCAN+rVV10, touch or overlap only slightly, and that functional can close a real gap."]}, "run_times": {"this_property": ["r²SCAN single point, 2 runs (2 atoms): 1 s (675 k-points) and 2 s (2,560 k-points) on 4 vCPUs.", "r²SCAN single point with band energies, 5 runs (2 atoms, 1,323 k-points): from 1 s (bands at 31 k-points) to 10 s (bands at 3,808 k-points) on 4 vCPUs, summing to 17 s.", "r²SCAN+SOC single point with band energies, 3 runs (2 atoms, 1,323 k-points): from 6 s (bands at 105 k-points) to 8 s (bands at 264 k-points) on 4 vCPUs, summing to 21 s.", "BoltzTraP2, band interpolation and Boltzmann transport (2 atoms, 2 bands, 463 irreducible k-points): 14 s on 4 vCPUs (Intel Xeon).", "BoltzTraP2, band interpolation and search for valleys (2 atoms, 2 bands, 463 irreducible k-points): 13 s on 4 vCPUs (Intel Xeon).", "Together these used 4.5 vCPU-minutes."]}}